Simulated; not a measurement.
{"formula": "SrPd2Zn3", "space_group": "P6/mmm", "property": "plasma frequency and Fermi velocity", "method": {"name": "r²SCAN", "program": "The DFT code and BoltzTraP2 26.3.1", "known_error": "In our tests on 28 metals, its plasma frequencies missed the measured ones by 13% in the median and were mostly too high, most of all in the magnets Fe and FeSn, at 1.7 and 2.6 times the measured."}, "notes": ["BoltzTraP2 interpolated the bands from 396 irreducible k-points. The sums over the Fermi surface are at 300 K, without spin–orbit coupling. The plasma frequency is Drude's, unscreened. All electrons are taken to have one mean free path λ, which isn't calculated. Correlations that make electrons heavier are left out."], "values": {"plasma_frequency_eV": 6.07, "rms_fermi_velocity_1e5_m_per_s": 7.94, "resistivity_times_mean_free_path_1e-16_ohm_m2": 11.2, "lowest_plasma_frequency_eV": 5.13, "highest_plasma_frequency_eV": 7.6, "resistivity_times_mean_free_path_along_best_axis_1e-16_ohm_m2": 7.76, "resistivity_times_mean_free_path_along_worst_axis_1e-16_ohm_m2": 14.5}, "structure": {"cell": {"a": 5.535, "c": 4.143}, "sites": [["Sr", "1a", 0, 0, 0], ["Pd", "2c", "1/3", "2/3", 0], ["Zn", "3g", 0.5, 0, 0.5]], "relaxed_in": "r²SCAN", "starting_structure": "a calculated one from the Open Quantum Materials Database"}, "ground_state": {"method": "r²SCAN", "program": "dft", "energy_above_hull_meV_per_atom": 0, "magnetic_order": "none"}, "notes_on_the_results": {"notes": ["The plasma frequency is 5.13 eV in the ab plane and 7.60 along c, with a root mean square of 6.07. On their own k-mesh, these sums have 0.41 states per eV and atom at the Fermi level.", "The resistivity times λ is 14.5 × 10⁻¹⁶ Ω m² in the ab plane and 7.76 along c, with a harmonic mean of 11.2."]}, "run_times": {"this_property": ["r²SCAN single point with band energies, 4 runs (6 atoms, 490 k-points): from 14 s (bands at 72 k-points) to 26 s (bands at 320 k-points) on 4 vCPUs (AMD EPYC), summing to 74 s.", "r²SCAN single point with band energies (6 atoms, 490 k-points, bands at 396 k-points): 8 s on 16 vCPUs (AMD EPYC).", "BoltzTraP2, band interpolation and Boltzmann transport, 3 runs (6 atoms, 4 bands): from 14 s (171 irreducible k-points) to 15 s (396 irreducible k-points) on 4 vCPUs (AMD EPYC), summing to 44 s.", "Together these used 10 vCPU-minutes."]}}